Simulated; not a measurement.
{"formula": "Mg2Pd3Cu2", "space_group": "C2/m", "property": "Bader charges", "method": {"name": "r²SCAN, with Bader's analysis of the density", "program": "our DFT code", "known_error": "In our tests on over 100 crystals, our DFT code's and VASP's mean charges of an element differed by 0.01 e in the median, and by about 0.3 e at most, in perchlorates, where our DFT code's match a calculation with all the electrons."}, "notes": ["Sites are numbered by element in the order of the structure's list, and are given only where an element's atoms differ by 0.05 e or more.", "A Bader charge is not an oxidation state: in a salt it's usually smaller, and in an alloy it also counts how the atoms share the space.", "Our own script averages the atoms' charges, and gives any maximum of the density on a bond between two like atoms of a non-metal or metalloid to those atoms.", "Electrons between the atoms, as in an electride, count as an atom's unless the density has a maximum there."], "structure": {"cell": {"a": 8.308, "b": 4.019, "c": 6.157, "beta": 100.29}, "sites": [["Mg", "4i", 0.2994, 0, 0.8416], ["Pd", "2a", 0, 0, 0], ["Pd", "4i", 0.4081, 0, 0.2947], ["Cu", "4i", 0.1283, 0, 0.4296]], "relaxed_in": "r²SCAN", "starting_structure": "a calculated one from the Alexandria database"}, "values": {"mean_charges_e": {"Mg": 1.59, "Pd": -0.98, "Cu": -0.13}, "charges_of_unlike_sites_e": {"Pd1": -1.09, "Pd2": -0.92}, "mean_basin_volumes_Å3": {"Mg": 5.4, "Pd": 20.9, "Cu": 13.7}}, "ground_state": {"method": "r²SCAN", "program": "our DFT code", "energy_above_hull_meV_per_atom": 74, "magnetic_order": "none"}, "run_times": {"this_property": ["Our DFT code, r²SCAN single point with Bader charges (7 atoms, 864 k-points): 42 s on 4 vCPUs (AMD EPYC)."]}}